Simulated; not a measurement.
{"formula": "Nb3Pt", "space_group": "Pm-3n", "property": "lattice thermal conductivity", "of": {"temperature_K": 600}, "method": {"name": "the phonons' Boltzmann equation with three-phonon, four-phonon and isotope scattering but none by electrons, and wave-like tunnelling between branches, on forces from r²SCAN", "program": "The DFT code, phono3py 4.13 and FourPhonon 1.3, with our own scripts for the force constants", "known_error": "In our test on six metals, against the lattice's part in published calculations that have the electrons' scattering, three came within 15% and three were about 2 to 4 times too high, and four carbides and nitrides that we checked for their high values were 4 to 9 times too high."}, "notes": ["The conductivity is a mean over directions, for the perfect lattice as it is at 0 K, whether or not that survives to this temperature.", "The force constants were fitted to the forces in 62 randomly displaced supercells, without the long-range forces of Born charges, which need a gap.", "In r²SCAN the crystal has no gap, or one of under 0.1 eV. Heat that electrons carry, which is most of a good metal's, is left out, and so is their scattering of phonons. In our test, InAs, InSb and black phosphorus, whose calculated gaps are under 0.1 eV, came within 13% of their measured conductivities. Cu, TiC and θ-TaN came within 15% of the lattice's part in published calculations that have that scattering, but W was 4 times as high. Al was about 2 to 3.5 times as high as published even without it.", "The strongest bonds set the cubic forces' share, which says little of a loosely held atom.", "The carriers' medians are weighted by the heat that each mode carries, and that of the free path needn't be the product of the other two. These medians follow whichever modes still carry the heat, so more scattering can raise them.", "Branches are counted from the lowest at each wavevector.", "The phonons' mesh has 1,331 wavevectors, and a listed mode's share of the heat is that of all its equivalent wavevectors together. The modes nearest Γ also stand for the longer waves that the mesh misses, so their shares, and those of the lowest frequencies, depend on the mesh.", "Tunnelling between branches is in the conductivity, and is left out of the shares of the heat and of the medians. Tunnelling isn't calculated again for any figure in grains, with one isotope or without four-phonon scattering.", "The grains' walls are taken to scatter every phonon.", "The heat capacity and the diffusivity too are the vibrations' alone.", "The supercells' electrons are smeared by 0.2 eV, which weakens any anomaly that comes from the Fermi surface.", "Wavevectors q are in the reciprocal axes of the conventional cell.", "The values leave out spin–orbit coupling."], "structure": {"cell": {"a": 5.171}, "sites": [["Nb", "6c", 0.25, 0, 0.5], ["Pt", "2a", 0, 0, 0]], "relaxed_in": "r²SCAN", "starting_structure": "a measured one from the Crystallography Open Database"}, "values": {"conductivity_W_per_m_K": 6.4, "isotopically_pure_conductivity_W_per_m_K": 6.4, "conductivity_in_100_nm_grains_W_per_m_K": 5.0, "lattice_thermal_diffusivity_mm2_per_s": 2.7, "isochoric_heat_capacity_MJ_per_m3_K": 2.37, "heat_carriers": {"median_free_path_nm": 14, "median_speed_km_per_s": 2.5, "median_lifetime_ps": 6.1, "percent_of_heat_capacity_that_carries_half_the_heat": 3.5}, "frequency_below_which_heat_is_carried_cm-1": {"50%": 91, "90%": 229}, "percent_of_heat_by_frequency_cm-1": {"0 to 50": 30, "50 to 100": 24, "100 to 150": 15, "150 to 200": 19, "200 to 250": 8, "250 to 300": 5}, "percent_of_heat_by_branch": {"1": 17, "2": 13, "3": 16, "4": 3, "5": 2, "6": 3, "7 to 24": 46}, "modes_that_carry_the_most_heat": [{"branch": 3, "at": "q = (1/11, 1/11, 0)", "equivalent_wavevectors": 12, "frequency_cm-1": 44, "speed_km_per_s": 5.0, "lifetime_ps": 24, "percent_of_heat": 4.3}, {"branch": 3, "at": "q = (1/11, 0, 0)", "equivalent_wavevectors": 6, "frequency_cm-1": 34, "speed_km_per_s": 5.8, "lifetime_ps": 27, "percent_of_heat": 3.7}, {"branch": 1, "at": "q = (1/11, 1/11, 0)", "equivalent_wavevectors": 12, "frequency_cm-1": 21, "speed_km_per_s": 2.5, "lifetime_ps": 58, "percent_of_heat": 2.5}, {"branch": 2, "at": "q = (1/11, 0, 0)", "equivalent_wavevectors": 6, "frequency_cm-1": 15, "speed_km_per_s": 2.5, "lifetime_ps": 84, "percent_of_heat": 2.2}, {"branch": 1, "at": "q = (1/11, 0, 0)", "equivalent_wavevectors": 6, "frequency_cm-1": 15, "speed_km_per_s": 2.5, "lifetime_ps": 84, "percent_of_heat": 2.2}, {"branch": 1, "at": "q = (2/11, 1/11, 0)", "equivalent_wavevectors": 24, "frequency_cm-1": 33, "speed_km_per_s": 2.3, "lifetime_ps": 35, "percent_of_heat": 2.0}, {"branch": 3, "at": "q = (1/11, 1/11, 1/11)", "equivalent_wavevectors": 8, "frequency_cm-1": 51, "speed_km_per_s": 4.6, "lifetime_ps": 19, "percent_of_heat": 1.7}, {"branch": 2, "at": "q = (2/11, 1/11, 0)", "equivalent_wavevectors": 24, "frequency_cm-1": 40, "speed_km_per_s": 3.4, "lifetime_ps": 14, "percent_of_heat": 1.7}], "heat_capacity_weighted_anharmonic_linewidth_percent_of_frequency": 1.3, "cubic_forces_at_classical_thermal_displacements_percent_of_harmonic": 17, "four_phonon_percent_of_heat_carrying_phonons_scattering": 9, "tunnelling_percent_of_conductivity": 6}, "ground_state": {"method": "r²SCAN", "program": "dft", "energy_above_hull_meV_per_atom": 0, "magnetic_order": "none"}, "notes_on_the_results": {"notes": ["The conductivity would be 10% higher without four-phonon scattering, and 3% lower in the relaxation-time approximation.", "Our own correction for the longest sound waves, which phono3py's mesh samples poorly, gives 7% of the conductivity.", "A separate calculation of its harmonic spectrum, by frozen waves, found no imaginary mode at its own wavevectors."]}, "run_times": {"this_property": ["Drawing of randomly displaced supercells: 1 s on 4 vCPUs (AMD EPYC).", "r²SCAN single point, 66 runs: from 11 s (24 atoms, 48 k-points) to 91 s (40 atoms, 60 k-points) on 16 vCPUs, summing to 34 min.", "phono3py and FourPhonon, phonon Boltzmann transport with three-phonon scattering and randomly sampled four-phonon processes, after a fit of force constants to given forces (8 atoms, 1,331 three-phonon q-points): 65 s on 16 vCPUs (Intel Xeon).", "Together these used 9.4 vCPU-hours."]}}